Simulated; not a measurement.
{"formula": "Si", "space_group": "P6/mmm", "property": "phonon spectrum", "method": {"name": "harmonic phonons by finite displacements in r²SCAN", "program": "The DFT code for the forces and phonopy 4.13 for the interpolation, with our own scripts for the force constants and sums", "known_error": "In our tests of r²SCAN on insulators without moments, the highest optical frequency at Γ, without any longitudinal shift, was typically 1.3% from the measured one (91 crystals) and the entropy at 298 K 1.2% (62), with nine in ten within about 6 and 4%, but one soft polar mode was 30% too low."}, "notes": ["The force constants are from frozen waves at 4 distinct wavevectors, on a superlattice that is at least 20 Å across.", "The sums over the modes are given whether or not the crystal survives to each temperature, and leave out anharmonicity and thermal expansion.", "An element's Born charges are left out, though with three or more atoms in the cell they can raise longitudinal modes near Γ.", "An instability between the calculated wavevectors could be missed, as could a weak one to a uniform strain.", "The Debye temperature is that of a Debye spectrum with the same mean frequency, and can lie far from the usual one, which rests on the sound waves.", "The dispersion's lines are in the reciprocal axes of the conventional cell, and run from Γ up to the wave that doubles the primitive cell. A point with * is interpolated, which is least sure for the lowest branches, and can make a real mode imaginary. Only the lowest and the highest modes are listed, and … stands for the rest.", "The remaining notes are on the crystal's structure and ground state.", "The gap in r²SCAN is typically 20 to 30% too narrow, by our tests."], "caution": "The crystal's structure or ground state is in some doubt; see the notes after the results.", "structure": {"cell": {"a": 10.179, "c": 10.341}, "sites": [["Si", "4h", "1/3", "2/3", 0.3877], ["Si", "6j", 0.2421, 0, 0], ["Si", "6m", 0.1325, 0.265, 0.5], ["Si", "12n", 0.3805, 0, 0.1867], ["Si", "12o", 0.2094, 0.4188, 0.3121]], "relaxed_in": "r²SCAN", "starting_structure": "a calculated one from the Alexandria database"}, "values": {"has_imaginary_modes": false, "highest_frequency_cm-1": 508, "optical_frequencies_at_gamma_cm-1": [120, 120, 126, 126, 130, 131, 131, 135, 146, 146, 147, 147, 152, 157, 157, 157, 161, 170, 170, 170, 170, 174, 174, 174, 177, 184, 184, 184, 186, 186, 186, 186, 187, 187, 189, 193, 193, 213, 219, 240, 251, 251, 266, 266, 282, 291, 305, 305, 318, 318, 328, 328, 333, 339, 341, 341, 358, 370, 370, 384, 384, 385, 385, 392, 393, 396, 402, 405, 405, 405, 417, 417, 417, 417, 418, 421, 435, 443, 443, 445, 445, 445, 448, 450, 457, 457, 457, 457, 465, 465, 465, 465, 467, 468, 468, 468, 468, 469, 470, 470, 472, 472, 472, 473, 494, 494, 494, 494, 495, 495, 496, 496, 501, 502, 502, 507, 507], "frequencies_at_zone_boundary_cm-1": {"A": [70, 70, 86, 86, 113, 125, 125, 137, 137, 142, 142, 143, 146, 148, 148, 151, 151, 155, 155, 157, 162, 167, 167, 173, 173, 174, 174, 175, 180, 180, 181, 184, 186, 186, 186, 187, 187, 189, 189, 192, 193, 212, 250, 250, 267, 275, 275, 282, 287, 287, 292, 305, 305, 339, 344, 346, 346, 349, 359, 359, 365, 365, 377, 377, 384, 384, 390, 393, 394, 397, 397, 403, 403, 417, 417, 418, 422, 423, 423, 435, 444, 445, 445, 445, 445, 449, 452, 457, 457, 462, 462, 462, 462, 463, 463, 466, 467, 467, 468, 469, 469, 469, 472, 472, 472, 472, 473, 494, 494, 494, 494, 494, 494, 498, 498, 501, 502, 502, 507, 507], "M": [83, 86, 87, 89, 121, 122, 129, 131, 134, 137, 138, 141, 141, 143, 145, 146, 148, 154, 157, 170, 170, 170, 172, 173, 175, 175, 179, 180, 180, 181, 181, 181, 181, 183, 186, 186, 186, 190, 191, 195, 198, 201, 239, 245, 252, 257, 276, 284, 298, 298, 307, 320, 325, 332, 332, 344, 350, 351, 352, 353, 354, 358, 367, 369, 379, 382, 387, 402, 403, 405, 407, 410, 413, 413, 418, 419, 420, 421, 426, 429, 434, 443, 444, 446, 446, 446, 455, 456, 459, 460, 461, 461, 462, 463, 464, 464, 464, 467, 467, 468, 469, 472, 472, 472, 474, 474, 476, 494, 494, 495, 496, 496, 496, 496, 497, 497, 498, 505, 505, 508], "L": [97, 99, 104, 104, 111, 114, 115, 118, 130, 131, 136, 137, 138, 141, 152, 161, 164, 166, 171, 171, 172, 173, 173, 175, 175, 176, 177, 178, 180, 180, 182, 183, 184, 187, 188, 189, 191, 192, 194, 195, 197, 198, 202, 204, 248, 260, 266, 270, 318, 318, 322, 324, 326, 328, 339, 340, 342, 344, 346, 357, 357, 367, 368, 370, 378, 380, 381, 395, 400, 402, 404, 404, 415, 416, 418, 420, 421, 427, 429, 430, 434, 445, 446, 447, 447, 449, 452, 456, 457, 459, 460, 461, 462, 462, 464, 464, 465, 467, 467, 470, 470, 470, 471, 472, 473, 473, 474, 494, 495, 495, 495, 496, 497, 497, 497, 497, 498, 505, 505, 508]}, "dispersion_cm-1": {"(ζ, 0, 0)": {"ζ = 0": [0, 0, 0, 120, 120, 126, 126, 130, 131, 131, 135, 146, 146, 147, 147, 152, 157, 157, 157, 161, 170, 170, 170, 170, 174, "…", 496, 496, 501, 502, 502, 507, 507], "ζ = 1/4*": [46, 47, 79, 114, 116, 121, 125, 127, 129, 132, 135, 140, 143, 144, 147, "…", 499, 500, 503, 506, 508], "ζ = 1/2": [83, 86, 87, 89, 121, 122, 129, 131, 134, 137, 138, 141, 141, 143, 145, "…", 497, 498, 505, 505, 508]}, "(ζ, ζ, 0)": {"ζ = 0": [0, 0, 0, 120, 120, 126, 126, 130, 131, 131, 135, 146, 146, 147, 147, 152, 157, 157, 157, 161, 170, 170, 170, 170, 174, "…", 496, 496, 501, 502, 502, 507, 507], "ζ = 1/3*": [95, 95, 97, 97, 97, 97, 131, 135, 136, 136, 141, 141, 144, 144, 146, 148, 148, 163, 171, 171, 171, 171, 174, 174, 175, 175, "…", 496, 497, 497, 497, 505, 505, 508], "ζ = 1/2": [83, 86, 87, 89, 121, 122, 129, 131, 134, 137, 138, 141, 141, 143, 145, "…", 497, 498, 505, 505, 508]}, "(0, 0, ζ)": {"ζ = 0": [0, 0, 0, 120, 120, 126, 126, 130, 131, 131, 135, 146, 146, 147, 147, 152, 157, 157, 157, 161, 170, 170, 170, 170, 174, "…", 496, 496, 501, 502, 502, 507, 507], "ζ = 1/4*": [40, 40, 65, 108, 108, 126, 126, 132, 133, 133, 136, 149, 149, 149, 152, 152, 156, 156, 157, 161, 164, 164, 173, "…", 497, 497, 501, 502, 502, 507, 507], "ζ = 1/2": [70, 70, 85, 85, 113, 125, 125, 137, 137, 142, 142, 143, 145, 148, 148, 151, 151, 155, 155, 157, 162, 167, 167, "…", 498, 498, 501, 501, 501, 507, 507]}}, "density_of_states": {"bin_width_cm-1": 40, "percent_of_modes": [0, 1, 4, 10, 20, 2, 3, 4, 7, 6, 10, 22, 11]}, "mean_frequency_cm-1": 325, "debye_temperature_of_the_mean_frequency_K": 624, "widest_gap_cm-1": 17, "branch_groups": [{"branches": 107, "range_cm-1": [0, 476]}, {"branches": 13, "range_cm-1": [493, 508]}], "zero_point_energy_meV_per_atom": 60.5, "vibrational_free_energy_meV_per_atom": {"50 K": 60, "100 K": 59, "200 K": 51, "298 K": 35, "600 K": -52, "1000 K": -224}, "vibrational_entropy_J_per_K_mol_atoms": {"50 K": 0.8, "100 K": 4.0, "200 K": 12.1, "298 K": 19.3, "600 K": 34.8, "1000 K": 47.0}, "isochoric_heat_capacity_J_per_K_mol_atoms": {"50 K": 2.3, "100 K": 7.6, "200 K": 16.0, "298 K": 20.0, "600 K": 23.5, "1000 K": 24.4}, "isochoric_specific_heat_at_298_K_J_per_g_K": 0.712, "mean_on_site_force_constant_N_per_m": {"Si": 206}, "rms_displacement_along_one_axis_at_298_K_Å": {"Si": 0.079}, "rms_displacement_along_one_axis_at_0_K_Å": {"Si": 0.049}, "rms_displacement_by_axis_at_298_K_Å": {"Si": {"c": 0.079, "perpendicular to c": 0.079}}}, "measured": ["Measured on Si (Fd-3m): Debye temperature 645 K (compiled low-temperature limit).", "Measured on Si (Fd-3m): Debye temperature 649 K (0 K, from elastic constants).", "Measured on Si (diamond type, Fd-3m): Debye temperature 625 K.", "Measured on Si (Fd-3m): heat capacity 20 J/(mol K) (300 K).", "Measured on Si (diamond, Fd-3m): heat capacity 20 J/(K·mol of atoms) (300 K).", "Measured on Si (cubic, Fd-3m): heat capacity 20 J/(mol K) (single crystal).", "Measured on Si (diamond, Fd-3m): highest zone-centre phonon 521 cm⁻¹ (Raman scattering).", "Measured on Si (diamond cubic, Fd-3m): highest zone-centre phonon 520 cm⁻¹ (single crystal, micro-Raman).", "Measured on Si (Fd-3m): standard entropy 18.83 J/(mol K) (298.15 K).", "Measured on Si (Fd-3m): standard entropy 4.51 cal/(mol K) (298 K)."], "ground_state": {"method": "r²SCAN", "program": "dft", "energy_above_hull_meV_per_atom": 111, "magnetic_order": "none"}, "notes_on_the_results": {"notes": ["The zone's boundary is listed only where a wave doubles the cell. The softest mode there moves the atoms mostly perpendicular to c.", "The remaining notes are on the crystal's structure and ground state.", "Another structure of this formula, a measured one (COD 4104917) in space group Fd-3m, lies 111 meV per atom below the crystal."]}, "run_times": {"this_property": ["r²SCAN single point, 57 runs: from 17 s (40 atoms, 48 k-points) to 1.8 min (80 atoms, 24 k-points) on 16 vCPUs, summing to 55 min.", "phonopy, phonon spectrum and thermal properties from given force constants (40 atoms): 2 s on 4 vCPUs (Intel Xeon).", "phonopy, phonon density of states from given force constants (40 atoms): 2 s on 4 vCPUs (Intel Xeon).", "phonopy, phonon dispersion from given force constants (40 atoms): 1 s on 4 vCPUs (Intel Xeon).", "Together these used 15 vCPU-hours."]}}